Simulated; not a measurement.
{"formula": "V3O2F6", "space_group": "P-1", "property": "band gap", "method": {"name": "HSE06, without phonons or spin–orbit coupling", "program": "dft", "known_error": "In our tests on seven magnetic oxides of Ti or V, HSE06's gap was 0.9 to 2.2 eV wider than the measured one."}, "notes": ["Whether the gap is direct is judged in the zone of the magnetic cell, which is twice as large as the crystal's primitive cell and folds its bands.", "HSE06 can hold up moments and open a false gap in a compound that is really a metal, as many with one d electron or a mixed valence are.", "The remaining notes are on the crystal's structure and ground state.", "r²SCAN+U can choose the wrong magnetic order, or give one to a crystal that really has none."], "structure": {"cell": {"a": 5.065, "b": 7.076, "c": 7.453, "alpha": 101.43, "beta": 91.79, "gamma": 90.63}, "sites": [["V", "2i", 0.2076, 0.3426, 0.18], ["V", "2i", 0.242, 0.3246, 0.687], ["V", "2i", 0.2751, 0.8338, 0.6761], ["O", "2i", 0.1077, 0.5753, 0.6996], ["O", "2i", 0.3529, 0.063, 0.673], ["F", "2i", 0.041, 0.093, 0.1891], ["F", "2i", 0.0881, 0.7857, 0.4402], ["F", "2i", 0.0909, 0.3232, 0.9272], ["F", "2i", 0.4049, 0.3143, 0.4325], ["F", "2i", 0.4231, 0.5706, 0.1912], ["F", "2i", 0.4807, 0.8115, 0.8922]], "relaxed_in": "r²SCAN+U (U = 1 eV on V)", "starting_structure": "a calculated one from the Alexandria database"}, "values": {"band_gap_eV": 2.21, "gap_type": "direct", "least_direct_gap_eV": 2.21, "sizes_of_the_largest_moments_within_atomic_spheres_μB": {"V": 1.51, "O": 0.17}}, "ground_state": {"method": "r²SCAN+U", "program": "dft", "energy_above_hull_meV_per_atom": 65, "band_gap_eV": 0.83, "magnetic_order": "antiferromagnetic"}, "notes_on_the_results": {"notes": ["The remaining notes are on the crystal's structure and ground state.", "Another structure of this formula, one from Alexandria in space group P-1 too but with its atoms arranged differently, lies 40 meV per atom below the crystal."]}, "run_times": {"this_property": ["HSE06 single point with band energies (44 atoms, 12 k-points, bands at 8 k-points, spin-polarised): 82 s on 32 vCPUs (AMD EPYC)."]}}